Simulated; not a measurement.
{"formula": "ScTi2Mo", "space_group": "P4/mmm", "property": "optical response and colour of a metal", "method": {"name": "r²SCAN", "program": "dft", "known_error": "In our tests on 21 metals, its reflectance near 633 nm missed the measured one by 4 percentage points in the median, but by 19 to 28 in copper, TiN and AuAl₂, and in an earlier test by 38 in VN."}, "notes": ["The spectrum is that of independent particles, without local fields or spin–orbit coupling. The free electrons' damping isn't calculated, but taken as 0.1 eV. The transitions between bands are smeared by 0.1 eV, and their lifetimes, which would smooth peaks and dips, are left out.", "A reflectance is a flat surface's at normal incidence, and the colour is that of its mirror reflection in daylight. They and ε are means over polarisations. The film is free-standing and has that mean ε, and the sunlight is AM1.5G. The sphere is far smaller than the wavelength, and a value for a range is a mean over photon energy.", "These are the figures of the magnetic order that is given, and can change much with that order. The plasma energy and colour can be far off if the moments are false.", "The lowest plasmon is taken as the first energy at which ε₁ rises through zero with an ε₂ under 2, or under 5 if that zero is sharp. The strongest peak of energy loss can lie far higher. Over 8 eV ε₁ often grazes zero, so the plasmon can be many eV wide, and another zero could have counted. Its energy hasn't been tested against measurement."], "caution": "The crystal's structure or ground state is in some doubt; see the notes after the results.", "values": {"unscreened_plasma_energy_of_free_electrons_eV": 3.62, "least_unscreened_plasma_energy_over_polarisations_eV": 3.18, "polarisation_of_plasmon_and_onset": "across c", "lowest_plasmon_eV": 14.3, "interband_onset_eV": null, "reflectance_percent": {"450 nm": 52, "550 nm": 54, "633 nm": 51, "650 nm": 51}, "permittivity_at_633_nm": {"ε1": 6.3, "ε2": 22}, "interband_ε2": {"0.5 eV": 66, "0.75 eV": 44, "1 eV": 34, "1.25 eV": 25, "1.5 eV": 22, "2 eV": 22, "3 eV": 17, "5 eV": 7.8}, "colour_CIELAB": {"L*": 78, "a*": -2, "b*": 1, "C*": 2}, "sunlight_absorbed_by_an_opaque_piece_percent": 44, "daylight_through_a_10_nm_film_percent": 19, "width_of_hyperbolic_range_eV": 0.0, "absorption_of_a_small_sphere_in_water_um2_per_um3": {"400 to 700 nm": 12, "700 to 1350 nm": 5.4}, "mean_interband_ε2_from_800_to_2500_nm": 36}, "structure": {"cell": {"a": 3.261, "c": 6.964}, "sites": [["Sc", "1a", 0, 0, 0], ["Ti", "2h", 0.5, 0.5, 0.2983], ["Mo", "1b", 0, 0, 0.5]], "relaxed_in": "r²SCAN", "starting_structure": "a calculated one from the Alexandria database"}, "ground_state": {"method": "r²SCAN", "program": "dft", "energy_above_hull_meV_per_atom": 70, "magnetic_order": "ferrimagnetic", "kind_of_order_is_decided_in_this_method": false}, "notes_on_the_results": {"notes": ["The free electrons' plasma energy is 3.62 eV (3.8 across c and 3.2 along c). The plasmon is given for light polarised across c, where the crystal conducts best. That polarisation's ε₁ first rises through zero at 0.94 eV, but with an ε₂ of 35 that is too damped to count as a plasmon. The lowest zero that is sharp, or has little loss, is the plasmon at 14.30 eV.", "Up to 8 eV, the mean ε₂ of the transitions between bands has a local peak of 4.1 at 7.2 eV. For light polarised across c, the ε₂ of the transitions between bands is already over 1 at 0.3 eV, the lowest energy that is looked at, so no onset is given. A clear window, in which it stays under 1 just above the plasmon, is looked for only where the plasmon lies under 5 eV.", "At 633 nm, depending on the polarisation, it reflects 52% across c and 49% along c, a contrast of 3 points.", "The absorption of a small sphere of it in water has no strong, clear peak between 0.5 and 5 eV, but rises to 54 μm² per μm³ by 5 eV. The sphere's plasmon needs ε₁ near −3.5 and a small ε₂.", "From 3.54 eV to 3.75 eV, ε₁ is negative for one polarisation and positive for another, and that is the widest of several such stretches. But to count as hyperbolic it has to be larger in size than ε₂ in both, and no such range is 0.05 eV wide. Within that stretch it comes nearest at 3.69 eV, where ε is −1.7 + 18i across c and 1.9 + 20i along c.", "The remaining notes are on the crystal's structure and ground state.", "The magnetic order is undecided, since the lowest states are too close to rank with confidence. DFT often gives a metal weak moments that the real one lacks, so this one's may not be real."]}, "run_times": {"this_property": ["r²SCAN single point with independent-particle optics (4 atoms, 2,904 k-points, 726-point k-mesh for the optics, 70 bands, k·p interpolation between the k-points, spin-polarised): 88 s on 4 vCPUs (AMD EPYC)."]}}